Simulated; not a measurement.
{"formula": "FeAl2O4", "space_group": "Fd-3m", "property": "the elastic constants, and the bulk, shear and Young's moduli, in a hybrid", "method": {"name": "small strains in a hybrid, starting from the crystal as relaxed in r²SCAN0", "program": "dft", "run_in": "r²SCAN0", "as_run": ["The DFT code strained the relaxed crystal in r²SCAN0. Its stresses aren't corrected for its coarse k-mesh, since we make no such correction for a magnetic insulator."], "in_general": "The crystal is strained slightly along each independent direction, in the hybrid that relaxed it and its own magnetic order. Each cell's atoms are relaxed on a coarse k-mesh, and r²SCAN's change of stress on a fine one corrects for that, except in a magnetic or correlated insulator, or where a strain nearly closes r²SCAN's gap. The moduli are Hill's means at 0 K. The DFT code relaxes the crystal and each strained cell's atoms, and gives the stresses. Our own scripts combine them and fit the constants."}, "notes": ["The DFT code strained the relaxed crystal in r²SCAN0. Its stresses aren't corrected for its coarse k-mesh, since we make no such correction for a magnetic insulator."], "values": {"bulk_modulus_in_GPa": 220, "shear_modulus_in_GPa": 90, "Young's_modulus_in_GPa": 238}, "structure": {"origin_choice": 2, "cell": {"a": 8.098}, "sites": [["Fe", "8a", 0.125, 0.125, 0.125], ["Al", "16d", 0.5, 0.5, 0.5], ["O", "32e", 0.2655, 0.2655, 0.2655]], "relaxed_in": "r²SCAN0", "starting_structure": "a calculated one from the Materials Project"}, "notes_on_the_results": {"notes": ["Elastic constants in GPa (atoms relaxed under strains of about 1%, averaged over magnetic domains): C₁₁ = 289, C₁₂ = 185, C₄₄ = 131.", "A polycrystal, by Hill's mean: bulk modulus 220 GPa, shear modulus 90.4 GPa, Young's modulus 238 GPa, Poisson's ratio 0.32."]}, "run_times": {"this_calculation": ["r²SCAN0 relaxation in a fixed cell for the elastic constants, 5 runs (14 atoms, 75 k-points, spin-polarised): from 86 s (2 steps) to 13 min (7 steps) on 16 vCPUs, summing to 34 min."]}}